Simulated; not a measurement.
{"reaction": "[Cu(C₆H₄O₂)(H₂O)₂] + C₆H₄O₂²⁻ ⇌ [Cu(C₆H₄O₂)₂]²⁻ + 2 H₂O", "what": "Binding of C₆H₄O₂²⁻, to give Cu(II) with 2 × catecholate, at a net charge of −2", "ligand": {"name": "catecholate", "as_a_neutral_molecule": "C₆H₆O₂", "SMILES_without_its_movable_protons,_and_with_its_donors_numbered": "[O-:1]c1ccccc1[O-:2]"}, "about": "An equilibrium in water at 25 °C and infinite dilution, of the sort that decides what wet etches, cleans and polishes dissolve and keep in solution. A complex here has one central atom, and is given in its lowest form found, with whatever number of bound waters that has. Ions and ligands are crossed to fill series, so many of these species would really precipitate, polymerise or react further, or form too slowly to be seen, and none of that is considered.", "series": ["Binding of C₆H₄O₂²⁻, to give M(II) with 2 × catecholate, at a net charge of −2", "Binding of L, with a charge of −2, to give Cu(II) with 2 × L, at a net charge of −2", "Binding of C₆H₄O₂²⁻, to give Cu(II) with n × catecholate, at a net charge of +2 − 2n"], "method": {"solvent": "There are two models of the water, both inside a continuum. The fuller one gives each solute 12 explicit outer waters, beyond any that are bound to its centre. The other has no outer waters. The continuum has no hydrogen bonds, and hydrates small or highly charged ions too weakly, so without outer waters a reaction that neutralises charge is often too favourable by many powers of ten.", "structures": "The learned potential OrbMol-v2, with a cheap continuum and corrections from DFT, searched the number of bound waters, the donors, the protons' places, the shape and the conformation. The lowest forms were then relaxed in B3LYP-D4 by PySCF, in C-PCM water with SMD's radii, with def2-SVP on H to F, def2-TZVP on heavier atoms (less the main groups' f functions), and diffuse functions on N, chalcogens and halogens. They were ranked by their free energy in ωB97M-V, the main method, less 8 kJ/mol for each bound water, which is our estimate of its gain from outer waters. The lowest was given outer waters, as were any close second and any likely form with one or two more bound waters, which may last only among outer ones. The lowest of those was then taken, by that method and the potential's vibrations, or by DFT's own where those were in doubt. It's used in every method. The model with no outer waters uses the form from which that cluster was begun, which needn't be its own lowest. Except under its clusters, a species is described below as it is with no outer waters.", "outer_waters": "The learned potential searched about 250 arrangements of the outer waters on that form, and B3LYP-D4 relaxed the whole of the likeliest cluster in which the solute keeps its protons and ligands. Its vibrations are from one-sided differences of DFT's forces, less the potential's estimate of their anharmonic error. A solute X has the chemical potential of X(H₂O)₁₂, less that of (H₂O)₁₂ at a twelfth of the liquid's concentration. One minimum so stands for the liquid's many arrangements. Bound waters may come off as it relaxes, which leaves more than 12 outer ones, and those further ones are subtracted at water's own chemical potential. The solute's conformation isn't searched again among the waters, so it may keep an inner hydrogen bond that they would really open. A free ligand, or an ion with only water's ligands, usually has the mean of two or three independent searches. Any CCSD(T) value with outer waters is ωB97M-V's, plus what CCSD(T) changes in the reaction without them, in which each proton is for this counted as H₃O⁺ less H₂O. There is none if a species has another form among the waters.", "free_energies": "All methods share the terms for nuclear motion: a rigid rotor with B3LYP-D4's unscaled harmonic vibrations, from differences of its forces, with Grimme's free-rotor entropy for modes under about 100 cm⁻¹. Small imaginary wavenumbers, which waters' nearly free turns often give, count as real. The terms include the spin's multiplicity and the symmetry number, which for a complex and its clusters is that of its donors on the nearest ideal polyhedron, halved if it's chiral and its ligand isn't. A linear complex has the whole molecule's, if that is larger. Other forms, conformers and orbital degeneracy aren't counted. Solutes are at 1 mol/L, and water is the pure liquid.", "stand_ins": "So it searched again, with a closed-shell element standing in for the centre, for the forms and outer waters of [Cu(C₆H₄O₂)₂]²⁻. DFT relaxed both results with the real element, and the second was taken if it was clearly lower or a new form.", "energies": "Final energies are single points by PySCF, in the def2-TZVPD basis with density fitting, in SMD's continuum of water at 25 °C, with SMD18's radii for Br and I and at least 2 Å for each metal. Elements past Kr have def2's scalar-relativistic core potentials, and there is no other relativity, no spin–orbit coupling and no counterpoise correction. The second continuum is C-PCM, with 1.2 times the van der Waals radii (1.32 Å for H, and at least 2.4 Å for metals) and no surface tensions. The values in a vacuum are on the same structures. There most ions with two or more negative charges don't bind their last electrons, which only the basis holds in. Open shells are unrestricted. Several fillings of the centre's open shell were tried where its levels lie close.", "water": "With outer waters, a water molecule's chemical potential is the step from (H₂O)₁₂ to (H₂O)₁₃, by the means of about 16 searches of each. Without them, it's that of one molecule in the continuum, at 55.34 mol/L.", "properties": "Charges, spins and Wiberg's bond orders are of ωB97M-V's orbitals in SMD, in intrinsic atomic orbitals that are built on the free atoms' Hartree–Fock orbitals. The frontier levels are that calculation's too, where the lowest empty one is often a diffuse state, and the dipole is about the centre of mass.", "tests": "Of 464 species that were searched again with twice the starts, 13 came out over 14 kJ/mol lower with outer waters, which is 2.5 powers of ten in a constant, and 13 as much higher. The largest fall was 25 kJ/mol. Of 925 searches of outer waters on ions that had several, 1 ended over 25 kJ/mol above their middle one, or the lower of two. Such a stray is left out, but wouldn't be noticed in a complex with a ligand, which nearly always has only one. In 189 reactions with no outer waters, ωB97M-V/def2-QZVPPD was 2.9 kJ/mol from the main method on average (4.2% of their free energies' mean size). In 189 reactions with no outer waters, ωB97M-V by Psi4 was 0.9 kJ/mol from the main method on average (1.3% of their free energies' mean size).", "runs": "The runs below include those on rival forms, whose warnings needn't apply to the forms that are used."}, "doubts": ["Some of these results are doubtful; see the notes after them."], "results": [{"model": "with 12 outer waters", "equation": "[Cu(C₆H₄O₂)(H₂O)₂] + C₆H₄O₂²⁻ ⇌ [Cu(C₆H₄O₂)₂]²⁻ + 2 H₂O", "known_error": "Against 553 binding constants that were measured, or follow from measured constants, ωB97M-V's values with 12 outer waters were 2.5 powers of ten off on average (50% of their mean size), with a mean error of +1.8. The other methods' average misses were: PBE0-D3(BJ) 3.3, r²SCAN-D4 2.9, CCSD(T) 2.5 (on 131). Between like-charged cases that differ only in the ion or the ligand, the 2741 changes were off by 67% of their measured mean size, and 92% of the 1754 of a power of ten or more had the right sign. Within one oxidation state, the 2708 changes were off by 67% of their measured mean size, and 92% of the 1736 of a power of ten or more had the right sign. The check of ωB97M-V, whose marks were 2 powers of ten, 50% and 85%, was missed. For the 172 with a ligand that we class, like this one, as binding by two donors, the mean error was +2.3, with a standard deviation of 1.8. For the 9 with this case's charges, the mean error was +1.2, with a standard deviation of 2.5. For the 59 with this ion, the mean error was +2.8, with a standard deviation of 2.0. For the 9 with this ligand, the mean error was +2.7, with a standard deviation of 2.2.", "scatter": "Independent searches of one solute's outer waters scatter by about 6 kJ/mol, which here is a standard deviation of about 1.5 in the value.", "log₁₀ K of binding": {"ωB97M-V": 16.9, "PBE0-D3(BJ)": 15.3, "r²SCAN-D4": 14.0}, "agreement": "The 3 methods agree in sign, and span 2.9, or 17% of ωB97M-V's value. They share the structures and the model of the water, whose errors aren't in that spread."}, {"model": "with no outer waters", "equation": "[Cu(C₆H₄O₂)(H₂O)₂] + C₆H₄O₂²⁻ ⇌ [Cu(C₆H₄O₂)₂]²⁻ + 2 H₂O", "known_error": "Against 553 binding constants that were measured, or follow from measured constants, ωB97M-V's values with no outer waters were 9.3 powers of ten off on average (185% of their mean size), with a mean error of +9.3. The other methods' average misses were: PBE0-D3(BJ) 10.0, r²SCAN-D4 10.1, LC-ωPBE-D3(BJ) 10.4, CCSD(T) 9.1 (on 188). Between like-charged cases that differ only in the ion or the ligand, the 2741 changes were off by 121% of their measured mean size, and 93% of the 1754 of a power of ten or more had the right sign. Within one oxidation state, the 2708 changes were off by 120% of their measured mean size, and 93% of the 1736 of a power of ten or more had the right sign. The check of ωB97M-V, whose marks were 2 powers of ten, 50% and 85%, was missed. For the 172 with a ligand that we class, like this one, as binding by two donors, the mean error was +9.8, with a standard deviation of 4.6. For the 9 with this case's charges, the mean error was +9.2, with a standard deviation of 4.6. For the 59 with this ion, the mean error was +9.6, with a standard deviation of 5.4. For the 9 with this ligand, the mean error was +15.7, with a standard deviation of 6.3.", "log₁₀ K of binding": {"ωB97M-V": 28.2, "PBE0-D3(BJ)": 28.7, "r²SCAN-D4": 28.2, "LC-ωPBE-D3(BJ)": 27.9}, "agreement": "The 4 methods agree in sign, and span 0.8, or 3% of ωB97M-V's value. They share the structures and the model of the water, whose errors aren't in that spread.", "in_another_continuum": {"ωB97M-V in C-PCM": 32.5}}], "free_energy's_parts_kJ_per_mol": {"ωB97M-V energy in a vacuum": -423.7, "ωB97M-V SMD solvation": 250.5, "B3LYP-D4 nuclear motion, with spin and symmetry": 12.5, "total with no outer waters": -160.7, "ωB97M-V change to the model with outer waters": 64.3, "total with 12 outer waters": -96.5}, "species": [{"species": "[Cu(C₆H₄O₂)(H₂O)₂]", "spin": "doublet", "spins_tried": ["doublet"], "ωB97M-V_⟨S²⟩": 0.767, "coordination_number": 4, "shape": "distorted tetrahedral", "bonds_to_the_centre": [{"donor": "phenolic O of C₆H₄O₂", "B3LYP-D4_lengths_Å": [2.071, 2.089], "ωB97M-V_bond_orders": [0.14, 0.13]}, {"donor": "H₂O", "B3LYP-D4_lengths_Å": [2.118, 2.122], "ωB97M-V_bond_orders": [0.11, 0.1]}], "ωB97M-V_charges_e": {"Cu": 0.77, "C₆H₄O₂": -0.88, "H₂O, on average": 0.06}, "ωB97M-V_spin_on_the_centre": 0.03, "most_positive_proton": {"on": "O", "ωB97M-V_charge_e": 0.43, "B3LYP-D4_bond_length_Å": 0.971}, "ωB97M-V_levels_eV": {"highest filled": -7.474, "lowest empty": -1.273}, "ωB97M-V_dipole_D": 5.35, "ωB97M-V_SMD_solvation_energy_kJ_per_mol": -96.2, "B3LYP-D4_zero_point_energy_kJ_per_mol": 349.4, "symmetry_number": 2, "searched": {"relaxations by the learned potential": 524, "constitutions ranked by DFT": 58, "forms that DFT began to relax": 13}, "other_forms": [{"form": "[Cu(C₆H₄O₂)(H₂O)]", "spin": "doublet", "shape": "T-shaped", "donors": {"phenolic O of C₆H₄O₂": 2, "H₂O": 1}, "free_energy_above_it_with_no_outer_waters_kJ_per_mol": {"ωB97M-V": -10.7, "PBE0-D3(BJ)": -6.1, "r²SCAN-D4": 11.1, "LC-ωPBE-D3(BJ)": -13.5}}, {"form": "[Cu(C₆H₅O₂)(OH)(H₂O)]", "spin": "doublet", "shape": "square planar", "donors": {"phenolic O of C₆H₅O₂": 1, "phenolic OH of C₆H₅O₂": 1, "OH": 1, "H₂O": 1}, "the_ligands'_movable_protons_are_on": {"phenolic O, bound to the centre": 1}, "free_energy_above_it_with_no_outer_waters_kJ_per_mol": {"ωB97M-V": 8.3, "PBE0-D3(BJ)": 8.3, "r²SCAN-D4": 18.4, "LC-ωPBE-D3(BJ)": 16.0}}], "forms_compared_with_outer_waters": {"about": "Each is from its own search, and as DFT left it. Their free energies are by ωB97M-V and the learned potential's vibrations, and are unsure by about 10 kJ/mol. ", "forms": [{"form": "[Cu(C₆H₄O₂)(H₂O)₂]", "spin": "doublet", "shape": "square planar", "donors": {"phenolic O of C₆H₄O₂": 2, "H₂O": 2}, "free_energy_kJ_per_mol": 0}, {"form": "[Cu(C₆H₄O₂)(H₂O)]", "spin": "doublet", "shape": "T-shaped", "donors": {"phenolic O of C₆H₄O₂": 2, "H₂O": 1}, "free_energy_kJ_per_mol": 40}]}, "its_clusters_with_outer_waters": [{"hydrogen_bonds_given_to_the_outer_waters": 4, "hydrogen_bonds_taken_from_them": 6, "ωB97M-V_charge_on_them_e": -0.05, "B3LYP-D4_bonds_to_the_centre_Å": {"phenolic O of C₆H₄O₂": [1.935, 1.944], "H₂O": [1.987, 2.014]}, "ωB97M-V_chemical_potential_less_that_with_no_outer_waters_kJ_per_mol": -37.3}]}, {"species": "C₆H₄O₂²⁻", "spin": "singlet", "ωB97M-V_most_negative_donor's_charge_e": -0.92, "ωB97M-V_levels_eV": {"highest filled": -6.271, "lowest empty": 1.374}, "ωB97M-V_dipole_D": 12.17, "ωB97M-V_SMD_solvation_energy_kJ_per_mol": -926.7, "B3LYP-D4_zero_point_energy_kJ_per_mol": 218.0, "symmetry_number": 2, "searched": {"relaxations by the learned potential": 132, "constitutions ranked by DFT": 1, "forms that DFT began to relax": 3}, "its_clusters_with_outer_waters": [{"hydrogen_bonds_given_to_the_outer_waters": 0, "hydrogen_bonds_taken_from_them": 6, "ωB97M-V_charge_on_them_e": -0.68, "ωB97M-V_chemical_potential_less_that_with_no_outer_waters_kJ_per_mol": -67.7}, {"hydrogen_bonds_given_to_the_outer_waters": 0, "hydrogen_bonds_taken_from_them": 6, "ωB97M-V_charge_on_them_e": -0.68, "ωB97M-V_chemical_potential_less_that_with_no_outer_waters_kJ_per_mol": -67.4}, {"hydrogen_bonds_given_to_the_outer_waters": 0, "hydrogen_bonds_taken_from_them": 6, "ωB97M-V_charge_on_them_e": -0.65, "ωB97M-V_chemical_potential_less_that_with_no_outer_waters_kJ_per_mol": -65.4}]}, {"species": "[Cu(C₆H₄O₂)₂]²⁻", "spin": "doublet", "spins_tried": ["doublet"], "ωB97M-V_⟨S²⟩": 0.753, "coordination_number": 4, "shape": "square planar", "bonds_to_the_centre": [{"donor": "phenolic O of C₆H₄O₂", "B3LYP-D4_lengths_Å": [1.954, 1.954, 1.954, 1.954], "ωB97M-V_bond_orders": [0.23, 0.23, 0.23, 0.23]}], "ωB97M-V_charges_e": {"Cu": 1.36, "C₆H₄O₂, on average": -1.68}, "ωB97M-V_spin_on_the_centre": 0.7, "ωB97M-V_levels_eV": {"highest filled": -6.876, "lowest empty": 0.872}, "ωB97M-V_dipole_D": 0.02, "ωB97M-V_SMD_solvation_energy_kJ_per_mol": -710.8, "B3LYP-D4_zero_point_energy_kJ_per_mol": 452.8, "symmetry_number": 4, "searched": {"relaxations by the learned potential": 1056, "constitutions ranked by DFT": 97, "forms that DFT began to relax": 22}, "other_forms": [{"form": "[Cu(C₆H₄O₂)(C₆H₅O₂)(OH)]²⁻", "spin": "doublet", "shape": "square planar", "donors": {"phenolic O of C₆H₅O₂": 1, "phenolic O of C₆H₄O₂": 2, "OH": 1}, "the_ligands'_movable_protons_are_on": {"phenolic O": 1}, "free_energy_above_it_with_no_outer_waters_kJ_per_mol": {"ωB97M-V": 36.9, "PBE0-D3(BJ)": 36.1, "r²SCAN-D4": 31.3, "LC-ωPBE-D3(BJ)": 40.2}}], "B3LYP-D4_harmonic_wavenumbers_cm⁻¹": "31 49 72 85 176 186 187 191 217 318 324 325 328 472 473 511 514 520 543 580 581 612 620 620 634 750 750 760 761 800 805 858 863 869 875 931 931 971 972 1040 1041 1105 1105 1142 1142 1226 1229 1275 1284 1286 1290 1364 1364 1469 1470 1512 1519 1612 1613 1614 1614 3154 3154 3159 3160 3169 3169 3182 3182", "B3LYP-D4_atoms_Å": "Cu 0.000 0.000 0.000; O -0.087 -1.660 -1.027; C 0.991 -2.415 -0.772; C 1.216 -3.667 -1.360; C 2.370 -4.409 -1.049; C 3.305 -3.900 -0.145; C 3.094 -2.645 0.454; C 1.949 -1.894 0.155; O 1.690 -0.693 0.693; H 0.476 -4.057 -2.067; H 2.529 -5.384 -1.519; H 4.205 -4.472 0.099; H 3.821 -2.237 1.164; O 0.083 1.657 1.032; C -0.994 2.413 0.774; C -1.219 3.665 1.362; C -2.371 4.408 1.048; C -3.304 3.900 0.141; C -3.093 2.645 -0.458; C -1.950 1.893 -0.155; O -1.691 0.692 -0.693; H -0.481 4.055 2.070; H -2.530 5.384 1.516; H -4.202 4.474 -0.107; H -3.819 2.239 -1.169", "its_clusters_with_outer_waters": [{"hydrogen_bonds_given_to_the_outer_waters": 0, "hydrogen_bonds_taken_from_them": 9, "ωB97M-V_charge_on_them_e": -0.64, "B3LYP-D4_bonds_to_the_centre_Å": {"phenolic O of C₆H₄O₂": [1.95, 1.955, 1.96, 1.97]}, "ωB97M-V_chemical_potential_less_that_with_no_outer_waters_kJ_per_mol": -57.9}], "the_first_cluster's_B3LYP-D4_atoms_Å": "Cu 0.000 0.000 0.000; O -0.248 -1.786 -0.754; C 0.861 -2.536 -0.564; C 0.973 -3.862 -0.995; C 2.157 -4.579 -0.759; C 3.226 -3.971 -0.094; C 3.122 -2.640 0.341; C 1.946 -1.919 0.111; O 1.776 -0.635 0.495; H 0.131 -4.325 -1.515; H 2.238 -5.615 -1.098; H 4.148 -4.528 0.089; H 3.951 -2.153 0.860; O 0.188 1.770 0.821; C -0.830 2.575 0.453; C -0.892 3.935 0.780; C -2.000 4.702 0.388; C -3.051 4.113 -0.320; C -2.997 2.749 -0.654; C -1.889 1.984 -0.281; O -1.750 0.675 -0.603; H -0.071 4.384 1.344; H -2.039 5.764 0.646; H -3.918 4.708 -0.617; H -3.810 2.272 -1.207; O -0.809 0.923 -3.164; H -0.848 0.001 -3.501; H -1.204 0.826 -2.263; O -1.964 3.406 -3.737; H -2.292 3.590 -2.842; H -1.582 2.504 -3.658; O -2.544 -3.093 -0.208; H -2.498 -3.908 -0.728; H -1.677 -2.636 -0.380; O 1.386 2.417 -2.412; H 0.662 1.824 -2.722; H 0.952 3.017 -1.786; O 3.020 0.284 2.679; H 2.588 -0.138 1.888; H 2.984 1.235 2.438; O 2.643 2.760 1.336; H 3.093 2.348 0.567; H 1.702 2.476 1.193; O -2.817 -0.394 1.886; H -2.578 -0.135 0.975; H -2.129 0.044 2.438; O -3.631 -0.979 -1.743; H -3.435 -1.777 -1.206; H -3.022 -0.304 -1.357; O 3.354 1.131 -0.910; H 2.834 0.452 -0.417; H 2.683 1.562 -1.489; O 1.219 -0.445 4.559; H 1.466 -0.064 5.414; H 1.930 -0.150 3.927; O -1.294 -1.830 -3.279; H -0.839 -1.862 -2.400; H -2.212 -1.613 -3.018; O -0.809 0.973 3.286; H -0.346 1.270 2.469; H -0.134 0.451 3.779"}], "notes_on_the_results": {"doubts": ["[Cu(C₆H₄O₂)(H₂O)₂]: Its C₆H₄O₂ has a spin population of 1.0 in ωB97M-V, and so is largely a radical. The centre's oxidation state is only formal."]}, "run_times": ["a search by a learned potential (OrbMol-v2, with a cheap continuum), with single points by B3LYP-D4 in C-PCM water in PySCF, 3 runs (3 to 28 atoms): 18 to 758 s each on 8 vCPUs (AMD EPYC).", "relaxation of the likeliest forms by B3LYP-D4 in C-PCM water, in PySCF, 6 runs (25 to 34 atoms): 937 to 1,927 s each on 16 vCPUs (AMD EPYC, Intel Xeon).", "a search by a learned potential (OrbMol-v2, with a cheap continuum), with single points and forces by B3LYP-D4 in C-PCM water in PySCF, 2 runs (28 atoms): 895 to 1,606 s each on 8 vCPUs (AMD EPYC, Intel Xeon).", "relaxation of the likeliest forms by B3LYP-D4 in C-PCM water, in PySCF, 2 runs (3 to 12 atoms): 17 to 85 s each on 4 vCPUs (AMD EPYC).", "vibrations by B3LYP-D4 in C-PCM water, in PySCF, 2 runs (3 to 12 atoms): 5 to 221 s each on 4 vCPUs (AMD EPYC).", "def2-TZVPD single points in PySCF, in four functionals in SMD water, and in ωB97M-V also in C-PCM and a vacuum, 8 runs (3 to 25 atoms): 11 to 1,333 s each on 4 vCPUs (AMD EPYC, Intel Xeon).", "vibrations by B3LYP-D4 in C-PCM water, in PySCF, 4 runs (16 to 25 atoms): 246 to 1,313 s each on 16 vCPUs (AMD EPYC, Intel Xeon).", "a search for forms with more bound waters by a learned potential (OrbMol-v2, with a cheap continuum), with single points by B3LYP-D4 in C-PCM water in PySCF, 2 runs (25 to 31 atoms): 405 to 434 s each on 8 vCPUs (AMD EPYC).", "a search of outer waters by a learned potential (OrbMol-v2, with a cheap continuum), 7 runs (48 to 61 atoms): 636 to 1,434 s each on 32 vCPUs (AMD EPYC, Intel Xeon).", "relaxation with outer waters by B3LYP-D4 in C-PCM water, in PySCF, 5 runs (48 to 55 atoms): 545 to 5,793 s each on 16 vCPUs (AMD EPYC, Intel Xeon).", "def2-TZVPD single points in PySCF, in three functionals in SMD water, 4 runs (52 to 61 atoms): 1,309 to 1,997 s each on 32 vCPUs (AMD EPYC, Intel Xeon).", "relaxation with outer waters by B3LYP-D4 in C-PCM water, in PySCF, 3 runs (58 to 61 atoms): 2,208 to 2,898 s each on 32 vCPUs (AMD EPYC, Intel Xeon).", "vibrations with outer waters by B3LYP-D4 in C-PCM water, in PySCF, 15 runs (48 to 61 atoms): 985 to 4,009 s each on 32 vCPUs (AMD EPYC, Intel Xeon).", "def2-TZVPD single points in PySCF, in three functionals in SMD water, 3 runs (48 atoms): 778 to 1,150 s each on 16 vCPUs (AMD EPYC, Intel Xeon).", "a search by a learned potential (OrbMol-v2, with a cheap continuum), with single points and forces by B3LYP-D4 in C-PCM water in PySCF, 2 runs (34 to 37 atoms): 1,500 to 2,110 s each on 16 vCPUs (AMD EPYC).", "a search by a learned potential (OrbMol-v2, with a cheap continuum and a closed-shell stand-in for the centre), with single points and forces by B3LYP-D4 in C-PCM water in PySCF, 2 runs (34 to 37 atoms): 2,286 to 3,650 s each on 16 vCPUs (AMD EPYC).", "def2-TZVPD single points in PySCF, in four functionals in SMD water, and in ωB97M-V also in C-PCM and a vacuum, 2 runs (25 to 28 atoms): 1,654 to 1,860 s each on 8 vCPUs (AMD EPYC, Intel Xeon).", "vibrations by B3LYP-D4 in C-PCM water, in PySCF (28 atoms): 1,187 s on 32 vCPUs (Intel Xeon).", "a search of outer waters by a learned potential (OrbMol-v2, with a cheap continuum), with a closed-shell stand-in for the centre (61 atoms): 1,540 s on 32 vCPUs (AMD EPYC)."]}